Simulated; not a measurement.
{"formula": "TlNiSO4", "space_group": "P2_1/m", "property": "Bader charges", "method": {"name": "r²SCAN+U (U = 2.4 eV on Ni), with Bader's analysis of the density", "program": "our DFT code", "known_error": "In our tests on over 100 crystals, our DFT code's and VASP's mean charges of an element differed by 0.01 e in the median, and by about 0.3 e at most, in perchlorates, where our DFT code's match a calculation with all the electrons."}, "notes": ["A Bader charge is not an oxidation state: in a salt it's usually smaller, and in an alloy it also counts how the atoms share the space.", "Our own script averages the atoms' charges, and gives any maximum of the density on a bond between two like atoms of a non-metal or metalloid to those atoms.", "The values leave out spin–orbit coupling.", "The remaining notes are on the crystal's structure and ground state.", "In our tests on oxides, the gap in r²SCAN with a U missed measured ones by 0.5 eV on average, and was about as often too wide as too narrow.", "With spin–orbit coupling a gap in r²SCAN+U is usually too narrow, so it needn't be nearer the real one than the gap without.", "r²SCAN+U can choose the wrong magnetic order, or give one to a crystal that really has none."], "caution": "The crystal's structure or ground state is in some doubt; see the notes after the results.", "values": {"mean_charges_e": {"Tl": 0.71, "Ni": 0.86, "S": 4.07, "O": -1.41}, "mean_basin_volumes_Å3": {"Tl": 32.2, "Ni": 11.5, "S": 3.5, "O": 15.4}}, "structure": {"cell": {"a": 5.569, "b": 6.331, "c": 6.396, "beta": 100.54}, "sites": [["Tl", "2e", 0.1237, 0.25, 0.2899], ["Ni", "2e", 0.621, 0.25, 0.2946], ["S", "2e", 0.4994, 0.25, 0.7516], ["O", "2e", 0.6191, 0.25, 0.9753], ["O", "2e", 0.6948, 0.25, 0.6213], ["O", "4f", 0.3362, 0.0645, 0.6966]], "relaxed_in": "r²SCAN+U (U = 2.4 eV on Ni)", "starting_structure": "a calculated one from the Alexandria database"}, "ground_state": {"method": "r²SCAN+U", "program": "our DFT code", "energy_above_hull_meV_per_atom": 172, "magnetic_order": "antiferromagnetic"}, "notes_on_the_results": {"notes": ["The remaining notes are on the crystal's structure and ground state.", "The crystal's relaxation moved far from the starting structure."]}, "run_times": {"this_property": ["Our DFT code, r²SCAN+U single point with Bader charges (28 atoms, 90 k-points, spin-polarised): 83 s on 16 vCPUs (Intel Xeon)."]}}